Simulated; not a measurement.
{"material": "amorphous Si₅₆Mg₃₅Ti₉ oxide", "family": "silicate, aluminate and oxynitride glasses", "design": {"Al": 0, "Mg": 35, "Sr": 0, "La": 0, "Y": 0, "Sc": 0, "Ta": 0, "Ti": 9, "nitrogen": 0}, "nominal_atomic_percent": {"Si": 21.13, "Mg": 13.21, "Ti": 3.4, "O": 62.26}, "method": "A learned potential (a NEP fitted to r²SCAN) cooled 16 melts of about 400 atoms from 3864 K at 7 K/ps in LAMMPS. Anions were kept from pairing in the melts, and any percentage of N in the name is of the anions. The densities and neighbours are the potential's, at 300 K, over the 16 that stayed amorphous. The mean coordination counts the anions around a cation, which lie within 2.7 Å of Mg, 2.1 Å of Si and 2.55 Å of Ti. The neighbours are counted in the same way. The rest are means over small cells, which the potential quenched faster. r²SCAN in the DFT code relaxed the atoms without spin, in a cell whose volume the potential had set, and HSE06 was run on the result. A gap lies between a cell's highest filled and lowest empty levels at Γ, so tail and defect states count. The formation energy is from the elements' crystals and O₂ and N₂ molecules, with no correction. The quench is many orders of magnitude faster than any real melt's, and the glass has no hydrogen or pores, so a deposited film may be denser or lighter. This composition may crystallise or unmix when it is really melted.", "check_against_measurements": {"summary": "This method's density was compared with 56 measurements on bulk silicate, aluminate and oxynitride glasses, of which 23 were new after the potential's last refit. It was 4% low on average and 11% low at worst, in the only glass with Ta, and a change between two glasses was off by 3.7% (root mean square). Only one glass had Ti, and every one with nitrogen also had Mg, Sr, Sc, Y or La. The number density is the same quantity over the known mean mass, so it has the same errors. No deposited film was compared, and nor was any gap, formation energy or coordination number.", "properties": {"density": {"bar": "met", "least_change_taken_as_resolved": "8%"}, "number density": {"bar": "met", "least_change_taken_as_resolved": "8%"}}}, "density_g_per_cm3": {"mean": 2.569, "standard_error": 0.011}, "atoms_per_nm3": {"mean": 74.626, "standard_error": 0.338}, "mean_coordination": {"mean": 4.341, "standard_error": 0.01}, "formation_energy_ev_per_atom": {"mean": -2.933, "standard_error": 0.004}, "r2scan_gap_ev": {"mean": 2.966, "standard_error": 0.176}, "hse06_gap_ev": {"mean": 4.331, "standard_error": 0.176}, "each_glass_density_g_per_cm3": [2.502, 2.551, 2.547, 2.674, 2.563, 2.563, 2.591, 2.588, 2.532, 2.535, 2.519, 2.592, 2.661, 2.561, 2.562, 2.561], "neighbours": {"Mg": {"O": {"number": 4.736, "distance_angstrom": 2.083}}, "Si": {"O": {"number": 4.003, "distance_angstrom": 1.631}}, "Ti": {"O": {"number": 4.908, "distance_angstrom": 1.929}}}, "small_cells": {"asked": 6, "relaxed": 6, "with_hse06": 6, "whose_relaxation_ended_early": 0, "with_crystalline_order": 0}, "run_times": ["a learned potential's quench at 7 K/ps in LAMMPS, 4 melts to a run, 4 runs (400 to 403 atoms): 3,190 to 3,964 s each on 4 vCPUs (AMD EPYC).", "a learned potential's quench of 6 small cells in LAMMPS (82 atoms): 230 s on 4 vCPUs (AMD EPYC).", "r²SCAN relaxation, 6 runs (79 to 82 atoms): 28 to 45 s each on 16 vCPUs (AMD EPYC, Intel Xeon).", "r²SCAN single point, 6 runs (79 to 82 atoms): 5 to 14 s each on 16 vCPUs (AMD EPYC, Intel Xeon).", "HSE06 single point, 6 runs (79 to 82 atoms): 14 to 30 s each on 16 vCPUs (AMD EPYC, Intel Xeon)."]}